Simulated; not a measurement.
{"formula": "Sr2RhCu3Ga4", "space_group": "P-4m2", "property": "orbital make-up of the electronic states", "method": {"name": "r²SCAN, with Löwdin's projections of the states", "program": "our DFT code", "known_error": "In our tests on 61 crystals, our DFT code and VASP agreed within 0.05 eV on a centre and 1 point on a share nine times in ten, but another choice of orbitals often changes a share by 10 to 60% of itself, and typically moves a centre by 0.1 eV, or by 0.3 for an early metal's d and 0.7 for a metal's p."}, "notes": ["Our DFT code projects the states on free atoms' orbitals, made orthogonal by Löwdin's method, and our own script averages over energy, so counts and shares are approximate.", "A shell's centre is the mean energy of the middle 80% of its filled states, over all its element's atoms, and its marks are the means around their 10% and 90% points. Its count includes its share of the bonds, so a formally empty shell has one too.", "Energies are from the Fermi level, and states are counted down to −12 eV, or −17 for Ga 4s and Ga 4p. A shell may have gaps between its marks, so its centre is a mean and needn't be a level. Weight in a distant band can pull a mark far out, and the centre too.", "Densities of states are of both spins, and are converged to about 5%, except beside narrow peaks and in dips. Those at the Fermi level are averaged over about 0.1 eV, so beside a steep edge they take in its tail.", "The rest of the states lies in shells that aren't named, such as most elements' outer s, or in no orbital, as between the atoms. Most metals' empty p shells aren't projected on, so their neighbours' counts and shares take in part of that weight.", "The empty d shell of Sr is projected on for the shares, and not for the counts.", "The d shell of Sr is wide enough to take in part of the neighbours' states, so its weight at the Fermi level can be too high."], "values": {"filled_shells": {"Rh 4d": {"electrons_per_atom": 8.5, "centre_eV": -2.44, "lower_mark_eV": -4.2, "upper_mark_eV": -1.1}, "Cu 3d": {"electrons_per_atom": 9.7, "centre_eV": -3.23, "lower_mark_eV": -3.9, "upper_mark_eV": -2.5}, "Ga 4s": {"electrons_per_atom": 1.4, "centre_eV": -6.28, "lower_mark_eV": -8.5, "upper_mark_eV": -1.7}, "Ga 4p": {"electrons_per_atom": 2.5, "centre_eV": -2.52, "lower_mark_eV": -5.9, "upper_mark_eV": -0.4}}, "states_at_the_fermi_level_per_eV_per_atom": 0.47, "mean_states_per_eV_per_atom_in_ranges_from_the_fermi_level": {"−1.5 to 0 eV": 0.46, "−0.3 to 0 eV": 0.48, "0 to 0.3 eV": 0.47, "0 to 1.5 eV": 0.42}, "shares_at_the_fermi_level_percent": {"Ga 4p": 45, "Sr 4d": 19, "Rh 4d": 15, "Cu 3d": 8, "Ga 4s": 4, "the rest": 10}, "states_at_the_fermi_level_per_eV_per_atom_of_its_element": {"Sr 4d": 0.44, "Rh 4d": 0.68, "Cu 3d": 0.12, "Ga 4s": 0.046, "Ga 4p": 0.53}}, "structure": {"cell": {"a": 4.221, "c": 10.528}, "sites": [["Sr", "2g", 0, 0.5, 0.25], ["Rh", "1a", 0, 0, 0], ["Cu", "1b", 0.5, 0.5, 0], ["Cu", "2g", 0, 0.5, 0.6303], ["Ga", "1c", 0.5, 0.5, 0.5], ["Ga", "1d", 0, 0, 0.5], ["Ga", "2g", 0, 0.5, 0.8773]], "relaxed_in": "r²SCAN", "starting_structure": "a calculated one from the Alexandria database"}, "ground_state": {"method": "r²SCAN", "program": "our DFT code", "energy_above_hull_meV_per_atom": 57, "magnetic_order": "none"}, "notes_on_the_results": {"notes": ["Within 1.5 eV of the Fermi level the density of states, per eV and atom and averaged over about 0.1 eV, is highest (0.58) at −0.50 eV. Within 1.5 eV of the Fermi level it is lowest (0.33) at the upper end of that range."]}, "run_times": {"this_property": ["Our DFT code, r²SCAN single point with density of states, 2 runs (10 atoms, 324 k-points, 1,792-point k-mesh for the density of states): 37 to 45 s each on 16 vCPUs (AMD EPYC).", "Of these, the runs added for the analysis of the shells (methods run: r²SCAN) used 12 vCPU-minutes.", "Of these, the runs added for the analysis of the Fermi level (methods run: r²SCAN) used 9.9 vCPU-minutes.", "A calculation may also rest on runs that weren't added for it."]}}